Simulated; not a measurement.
{"material": "CuPd(110) on ZrN(110) (rock salt structure)", "family": "metal films on conducting carbides and nitrides", "design": {"metal": "CuPd(110)", "substrate": "ZrN(110)"}, "interface": "CuPd(110) on ZrN(110) (rock salt structure)", "metal_structure": "caesium chloride", "model": "A clean film on a clean face, at 0 K. It is strained to a common cell with at least six of its atoms to a layer, and never to a smaller one or a multiple of that, even where the two lattices match, so it usually meets the face at many different sites. The work of adhesion is the work to part them, or twice the metal's surface energy if that is less. The contact angle follows from it by the Young–Dupré equation.", "method": "r²SCAN+rVV10 with PAW at 450 eV, in the DFT code. The learned potential PET-MAD searched for the face's reconstruction and the film's placing, and DFT relaxed the lowest that it found, with the ceramic's lower half held and the film's outer layers rigid. There is no dipole correction. Each material's crystal and surface energy, and an insulator's band edges, were calculated once beforehand, and aren't among this design's timed runs.", "check_against_measurements": {"summary": "The work of adhesion was compared with published wetting, mostly read at second hand (Samsonov 1980, Xiao 1996, Nicholas 1998, Frage 2002, and others). Nearly all is of liquid drops, whose works were divided by 0.78, the median ratio of the liquids' measured tensions to the calculated surface energies. Only six pairs on these crystals were scored, too few for a verdict. Changes between Ag, Cu, Co and Ni on TiN were 0.89 J/m² off, against 1.68 for predicting none. The one change of substrate was 2.7 J/m² off, against a single doubtful angle for Co on ZrN, so the least change is supported only for a change of metal. On TiN and TiC, Ag, Cu, Co and Sn came out 0.5 to 1.2 J/m² too high. Pairs that reacted in the laboratory or were disputed were left out, though some are allowed here, such as Co on TiC. The angle was not scored, and the height is unchecked. Those six are all on the rock salt structure. Two that were found later, Cu on Mo₂C and Ag on Ti₂SnC, were missed by 0.1 and 0.2 J/m². The second was calculated to wet fully, so its value is just twice silver's surface energy. The other structures are unchecked, as are films of Sb, Bi and compounds.", "properties": {"work of adhesion": {"bar": "missed, with an error in a change of 1.30 J/m² where at most 0.45 was allowed, on 4 independent changes where 8 were needed", "least_change_taken_as_resolved": "1.5 J/m²"}}}, "warnings": ["The film is perfectly ordered, and none of its elements is let gather at a face. Its contact angle is only formal."], "caution": "Some of these results are doubtful; see the notes after them.", "work_of_adhesion_J_per_m2": 3.34, "work_to_part_J_per_m2": 3.34, "work_to_part_before_sides_relax_J_per_m2": 3.8, "work_to_part_by_PET_MAD_J_per_m2": 2.85, "given_back_as_sides_relax_J_per_m2": {"film": 0.3, "ceramic": 0.16}, "contact_angle_degrees": 45, "metal_surface_energy_J_per_m2": 1.95, "ceramic_surface_energy_mean_of_both_faces_J_per_m2": 3.06, "first_layer_above_highest_ceramic_atom_angstrom": 2.0, "first_layer_to_nearest_ceramic_atom": {"Cu–Zr": {"least_angstrom": 2.63, "mean_angstrom": 2.78, "film_atoms": 7, "film_atoms_near_the_least": 7, "near_means_within_angstrom": 0.35}, "Cu–N": {"least_angstrom": 1.97, "mean_angstrom": 2.7, "film_atoms": 7, "film_atoms_near_the_least": 3, "near_means_within_angstrom": 0.35}, "Pd–Zr": {"least_angstrom": 2.57, "mean_angstrom": 2.72, "film_atoms": 7, "film_atoms_near_the_least": 6, "near_means_within_angstrom": 0.35}, "Pd–N": {"least_angstrom": 2.2, "mean_angstrom": 2.87, "film_atoms": 7, "film_atoms_near_the_least": 3, "near_means_within_angstrom": 0.35}}, "in_the_top_angstrom_of_a_cell_of_the_bare_face": "1 N and 1 Zr", "area_angstrom2": 88.9, "film_principal_strains": [0.0669, -0.0433], "angle_as_laid_between_film_shortest_in_plane_bond_and_face_shortest_repeat_degrees": 32.2, "k_mesh": [3, 3, 1], "crystals": ["CuPd is indexed in Pm-3m, with a = 2.966 Å, as DFT relaxed it. It started from the Crystallography Open Database's entry 9008813, which PET-MAD relaxed first."], "structure_relaxed_by_PET_MAD": {"cell_angstrom": [[0.0, 9.154, 0.0], [-9.71, 0.0, 0.0], [0.0, 0.0, 27.532]], "elements": ["Zr", "Zr", "Zr", "Zr", "Zr", "Zr", "N", "N", "N", "N", "N", "N", "Zr", "Zr", "Zr", "Zr", "Zr", "Zr", "N", "N", "N", "N", "N", "N", "Zr", "Zr", "Zr", "Zr", "Zr", "Zr", "N", "N", "N", "N", "N", "N", "Zr", "Zr", "Zr", "Zr", "Zr", "Zr", "N", "N", "N", "N", "N", "N", "Zr", "Zr", "Zr", "Zr", "Zr", "Zr", "N", "N", "N", "N", "N", "N", "Zr", "Zr", "Zr", "Zr", "Zr", "Zr", "N", "N", "N", "N", "N", "N", "Pd", "Pd", "Pd", "Pd", "Pd", "Pd", "Pd", "Cu", "Cu", "Cu", "Cu", "Cu", "Cu", "Cu", "Pd", "Pd", "Pd", "Pd", "Pd", "Pd", "Pd", "Cu", "Cu", "Cu", "Cu", "Cu", "Cu", "Cu", "Pd", "Pd", "Pd", "Pd", "Pd", "Pd", "Pd", "Cu", "Cu", "Cu", "Cu", "Cu", "Cu", "Cu", "Pd", "Pd", "Pd", "Pd", "Pd", "Pd", "Pd", "Cu", "Cu", "Cu", "Cu", "Cu", "Cu", "Cu"], "positions_angstrom": [[-4.854, 2.29, 5.529], [-4.854, 6.868, 5.529], [-1.617, 2.29, 5.529], [-1.617, 6.868, 5.529], [-8.09, 2.29, 5.529], [-8.09, 6.868, 5.529], [-4.854, 0.0, 5.5], [-4.854, 4.578, 5.5], [-1.617, 0.0, 5.5], [-1.617, 4.578, 5.5], [-8.091, 0.0, 5.5], [-8.091, 4.578, 5.5], [-6.472, 0.001, 6.931], [-6.472, 4.578, 6.931], [-3.235, 0.001, 6.931], [-3.235, 4.578, 6.931], [-9.708, 0.001, 6.931], [-9.708, 4.578, 6.931], [-6.472, 2.29, 6.994], [-6.472, 6.867, 6.994], [-3.236, 2.29, 6.994], [-3.236, 6.867, 6.994], [-9.709, 2.29, 6.994], [-9.709, 6.867, 6.994], [-4.855, 2.289, 8.634], [-4.855, 6.866, 8.634], [-1.618, 2.289, 8.634], [-1.618, 6.866, 8.634], [-8.091, 2.289, 8.634], [-8.091, 6.866, 8.634], [-4.855, 0.0, 8.634], [-4.855, 4.577, 8.634], [-1.618, 0.0, 8.634], [-1.618, 4.577, 8.634], [-8.091, 0.0, 8.634], [-8.091, 4.577, 8.634], [-6.475, 0.002, 10.265], [-6.478, 4.574, 10.273], [-3.234, 0.002, 10.275], [-3.238, 4.577, 10.288], [-0.006, 0.008, 10.279], [-0.007, 4.578, 10.281], [-6.487, 2.29, 10.269], [-6.472, 6.863, 10.253], [-3.232, 2.291, 10.268], [-3.23, 6.864, 10.254], [-0.012, 2.294, 10.276], [0.008, 6.868, 10.257], [-4.86, 2.31, 11.933], [-4.853, 6.837, 11.904], [-1.647, 2.31, 11.979], [-1.607, 6.855, 11.916], [-8.116, 2.292, 11.959], [-8.08, 6.87, 11.93], [-4.849, -0.009, 11.94], [-4.848, 4.573, 12.002], [-1.617, 0.005, 11.96], [-1.627, 4.576, 11.999], [-8.102, 0.005, 11.961], [-8.101, 4.577, 11.964], [-6.459, 0.03, 13.493], [-6.486, 4.536, 13.572], [-3.259, -0.054, 13.489], [-3.235, 4.611, 13.663], [-9.727, -0.01, 13.522], [-9.691, 4.654, 13.557], [-6.473, 2.267, 13.382], [-6.472, 6.851, 13.303], [-3.287, 2.32, 13.385], [-3.218, 6.847, 13.341], [-9.72, 2.253, 13.34], [-9.697, 6.885, 13.371], [-10.886, 11.766, 15.238], [-9.788, 7.397, 15.667], [-18.08, 12.742, 15.782], [-14.266, 9.254, 15.759], [-12.735, 6.747, 15.575], [-16.927, 8.677, 15.928], [-14.895, 13.691, 15.843], [-13.38, 11.606, 15.446], [-11.643, 9.209, 15.797], [-10.82, 14.224, 15.897], [-16.01, 11.242, 15.498], [-15.241, 6.938, 15.026], [-9.186, 10.127, 15.956], [-17.364, 5.981, 15.839], [-12.003, 13.024, 17.705], [-10.423, 9.183, 17.946], [-9.142, 5.242, 17.864], [-14.633, 11.809, 17.774], [-13.212, 8.034, 17.904], [-17.342, 10.749, 17.823], [-15.862, 6.745, 17.73], [-12.513, 10.537, 17.71], [-11.21, 6.615, 17.812], [-9.871, 11.812, 17.789], [-15.372, 9.307, 17.976], [-13.787, 5.496, 17.875], [-18.126, 7.749, 17.904], [-16.613, 13.336, 17.83], [-11.132, 11.178, 19.935], [-9.745, 7.255, 19.935], [-18.068, 12.486, 19.935], [-13.906, 9.871, 19.935], [-12.519, 5.947, 19.935], [-16.681, 8.563, 19.935], [-15.294, 13.794, 19.935], [-13.213, 12.486, 19.935], [-11.826, 8.563, 19.935], [-10.439, 13.794, 19.935], [-15.987, 11.178, 19.935], [-14.6, 7.255, 19.935], [-9.052, 9.871, 19.935], [-17.374, 5.947, 19.935], [-11.826, 13.14, 22.032], [-10.439, 9.217, 22.032], [-9.052, 5.293, 22.032], [-14.6, 11.832, 22.032], [-13.213, 7.909, 22.032], [-17.374, 10.524, 22.032], [-15.987, 6.601, 22.032], [-12.519, 10.524, 22.032], [-11.132, 6.601, 22.032], [-9.745, 11.832, 22.032], [-15.294, 9.217, 22.032], [-13.906, 5.294, 22.032], [-18.068, 7.909, 22.032], [-16.681, 13.14, 22.032]]}, "structure_relaxed_by_DFT": {"cell_angstrom": [[0.0, 9.154, 0.0], [-9.71, 0.0, 0.0], [0.0, 0.0, 27.532]], "elements": ["Zr", "Zr", "Zr", "Zr", "Zr", "Zr", "N", "N", "N", "N", "N", "N", "Zr", "Zr", "Zr", "Zr", "Zr", "Zr", "N", "N", "N", "N", "N", "N", "Zr", "Zr", "Zr", "Zr", "Zr", "Zr", "N", "N", "N", "N", "N", "N", "Zr", "Zr", "Zr", "Zr", "Zr", "Zr", "N", "N", "N", "N", "N", "N", "Zr", "Zr", "Zr", "Zr", "Zr", "Zr", "N", "N", "N", "N", "N", "N", "Zr", "Zr", "Zr", "Zr", "Zr", "Zr", "N", "N", "N", "N", "N", "N", "Pd", "Pd", "Pd", "Pd", "Pd", "Pd", "Pd", "Cu", "Cu", "Cu", "Cu", "Cu", "Cu", "Cu", "Pd", "Pd", "Pd", "Pd", "Pd", "Pd", "Pd", "Cu", "Cu", "Cu", "Cu", "Cu", "Cu", "Cu", "Pd", "Pd", "Pd", "Pd", "Pd", "Pd", "Pd", "Cu", "Cu", "Cu", "Cu", "Cu", "Cu", "Cu", "Pd", "Pd", "Pd", "Pd", "Pd", "Pd", "Pd", "Cu", "Cu", "Cu", "Cu", "Cu", "Cu", "Cu"], "positions_angstrom": [[-4.854, 2.29, 5.529], [-4.854, 6.868, 5.529], [-1.617, 2.29, 5.529], [-1.617, 6.868, 5.529], [-8.09, 2.29, 5.529], [-8.09, 6.868, 5.529], [-4.854, 0.0, 5.5], [-4.854, 4.578, 5.5], [-1.617, 0.0, 5.5], [-1.617, 4.578, 5.5], [-8.091, 0.0, 5.5], [-8.091, 4.578, 5.5], [-6.472, 0.001, 6.931], [-6.472, 4.578, 6.931], [-3.235, 0.001, 6.931], [-3.235, 4.578, 6.931], [-9.708, 0.001, 6.931], [-9.708, 4.578, 6.931], [-6.472, 2.29, 6.994], [-6.472, 6.867, 6.994], [-3.236, 2.29, 6.994], [-3.236, 6.867, 6.994], [-9.709, 2.29, 6.994], [-9.709, 6.867, 6.994], [-4.855, 2.289, 8.634], [-4.855, 6.866, 8.634], [-1.618, 2.289, 8.634], [-1.618, 6.866, 8.634], [-8.091, 2.289, 8.634], [-8.091, 6.866, 8.634], [-4.855, 0.0, 8.634], [-4.855, 4.577, 8.634], [-1.618, 0.0, 8.634], [-1.618, 4.577, 8.634], [-8.091, 0.0, 8.634], [-8.091, 4.577, 8.634], [-6.473, 0.001, 10.273], [-6.475, 4.574, 10.283], [-3.225, 0.004, 10.286], [-3.228, 4.573, 10.3], [-0.003, 0.005, 10.292], [-0.005, 4.578, 10.293], [-6.479, 2.289, 10.262], [-6.467, 6.864, 10.247], [-3.228, 2.292, 10.269], [-3.229, 6.866, 10.251], [-0.014, 2.293, 10.268], [0.005, 6.87, 10.254], [-4.853, 2.3, 11.923], [-4.848, 6.842, 11.908], [-1.636, 2.31, 11.985], [-1.605, 6.86, 11.907], [-8.108, 2.293, 11.933], [-8.064, 6.871, 11.918], [-4.847, -0.003, 11.898], [-4.846, 4.575, 11.964], [-1.615, 0.011, 11.924], [-1.627, 4.578, 11.964], [-8.088, 0.002, 11.915], [-8.084, 4.575, 11.925], [-6.461, 0.032, 13.478], [-6.486, 4.528, 13.55], [-3.254, -0.062, 13.474], [-3.237, 4.599, 13.616], [-9.706, -0.001, 13.497], [-9.676, 4.688, 13.515], [-6.477, 2.266, 13.356], [-6.471, 6.856, 13.291], [-3.293, 2.313, 13.381], [-3.224, 6.861, 13.326], [-9.692, 2.24, 13.322], [-9.69, 6.87, 13.349], [-10.927, 11.742, 15.114], [-9.786, 7.391, 15.624], [-18.11, 12.729, 15.715], [-14.274, 9.248, 15.723], [-12.698, 6.669, 15.524], [-16.94, 8.698, 15.88], [-14.906, 13.688, 15.811], [-13.423, 11.595, 15.401], [-11.663, 9.181, 15.78], [-10.745, 14.158, 15.897], [-16.015, 11.263, 15.454], [-15.215, 6.933, 15.003], [-9.236, 10.119, 15.956], [-17.362, 5.968, 15.785], [-12.061, 12.967, 17.587], [-10.44, 9.173, 17.898], [-9.112, 5.281, 17.808], [-14.648, 11.783, 17.718], [-13.22, 8.011, 17.83], [-17.351, 10.742, 17.751], [-15.886, 6.719, 17.672], [-12.542, 10.5, 17.659], [-11.214, 6.599, 17.744], [-9.872, 11.855, 17.727], [-15.381, 9.288, 17.916], [-13.782, 5.503, 17.802], [-18.125, 7.785, 17.846], [-16.624, 13.303, 17.75], [-11.143, 11.185, 19.849], [-9.756, 7.262, 19.849], [-18.079, 12.493, 19.849], [-13.918, 9.877, 19.849], [-12.53, 5.954, 19.849], [-16.692, 8.569, 19.849], [-15.305, 13.8, 19.849], [-13.224, 12.493, 19.849], [-11.837, 8.569, 19.849], [-10.45, 13.8, 19.849], [-15.998, 11.185, 19.849], [-14.611, 7.262, 19.849], [-9.063, 9.877, 19.849], [-17.385, 5.954, 19.849], [-11.837, 13.146, 21.946], [-10.45, 9.223, 21.946], [-9.063, 5.3, 21.946], [-14.611, 11.839, 21.946], [-13.224, 7.916, 21.946], [-17.385, 10.531, 21.946], [-15.998, 6.608, 21.946], [-12.53, 10.531, 21.946], [-11.143, 6.608, 21.946], [-9.756, 11.839, 21.946], [-15.305, 9.223, 21.946], [-13.918, 5.3, 21.946], [-18.079, 7.916, 21.946], [-16.692, 13.146, 21.946]]}, "notes_on_the_results": {"warnings": ["The first layer's atoms have moved sideways against one another by 0.5 Å in rms, so that layer has turned or rearranged under the rest of the film, and the results are for that structure. In PET-MAD this placing takes 2.85 J/m² to part, against a median of 2.85 for all 16.", "The ceramic's top, from which the height is taken, is at its highest Zr, and 0.21 Å above the bare face's. Of the atoms in its outer 1 Å, 5 of 6 Zr have risen by 0.11 to 0.24 Å and 1 of 6 N has sunk by 0.11 Å. The rest have kept their heights within 0.1 Å."]}, "run_times": ["search of a film's placings with PET-MAD (128 atoms): 92 s on 16 vCPUs (AMD EPYC).", "r²SCAN+rVV10 relaxation of a slab, 5 runs (56 to 128 atoms): 64 to 2,415 s each on 16 vCPUs (AMD EPYC, Intel Xeon)."]}